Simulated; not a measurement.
{"material": "amorphous In₄₁Sn₃₉Zr₂₀ oxide", "family": "amorphous oxide semiconductors", "design": {"base": "In", "second": "Zr", "second_percent": 20, "third": "Sn", "third_percent": 39, "fourth": null, "fourth_percent": 0}, "nominal_atomic_percent": {"In": 14.67, "O": 64.22, "Sn": 13.95, "Zr": 7.16}, "method": "One cell of this glass, which learned potentials quenched from the melt and DFT then relaxed. One cell's values scatter about the glass's. Springs kept the hot anions from pairing. So fast a quench leaves more disorder than a real glass has, and the composition may really crystallise or unmix. VASP then calculated the cells in r²SCAN+rVV10 at one k-point, without spin. A cell counts as relaxed if no force is over 0.15 eV/Å. A learned potential proposes how the ions follow a strain or a field, and directions in which it slides are pinned. That can leave one cell's modulus a fifth too high. The moduli are Voigt's averages, an upper bound. Neighbours are counted within 1.32 times the cation's usual distance to its three nearest anions, and their means are over the cations. The mean bond length averages each kind of bond's median. The formation energy is from the elements' crystals and molecules, whose runs had their own cutoff and k-meshes, with no correction. The electrons' responses are plain r²SCAN's. ε∞ is from our DFT code, by perturbation theory on a 3×3×3 mesh, with the cells as VASP had relaxed them. The ions' part of κ is VASP's, with Born charges from a finite field at one k-point. The spectrum is VASP's, of independent electrons on a 3×3×3 mesh, with the empty bands raised by HSE06's shift. Tauc's line is fitted where α is 30,000 to 200,000 per cm, and no gap is given where it ends well below the cells' lowest transitions. The index is at 633 nm, from our DFT code's ε∞, with that spectrum's dispersion.", "check_against_measurements": {"summary": "Against measurements on dense films and bulk glasses of oxides and oxynitrides, this method's mean error, and its root-mean-square error in a change, were: density 1% low and 5% (45 cases); Young's modulus 18% low and 21% (29 cases); index 1% high and 3% (34 cases); dielectric constant κ 3% low and 37% (76 cases); Tauc gap 13% low and 23% (31 cases, and 1 with no value). Over amorphous materials of all sorts, they were 1% high and 2% for 50 bond lengths, and 1% high and 13% for 53 coordination numbers. No formation energy or thermal conductivity was compared. Those cases had ε∞ from VASP's finite field at one k-point, so the index and κ with our DFT code's ε∞ haven't been compared with measurements.", "properties": {"density": {"bar": "met", "least_change_taken_as_resolved": "12%"}, "Young's modulus": {"bar": "missed, with an error in a change of 21% (23% among films), against a bar of 11% and 64% for predicting no change", "least_change_taken_as_resolved": "26%"}, "refractive index": {"bar": "missed, with an error in a change of 4.1% among films, against a bar of 3.5% and 19% for predicting no change", "least_change_taken_as_resolved": "7%"}, "dielectric constant κ": {"bar": "missed, with an error in a change of 37% (45% among films), against a bar of 15% and 90% for predicting no change", "least_change_taken_as_resolved": "57%"}, "mean bond length": {"bar": "missed, with an error in a change of 2.7% among films, against a bar of 2% and 22% for predicting no change", "least_change_taken_as_resolved": "4%"}, "mean coordination number": {"bar": "missed, with an error in a change of 13% (15% among films), against a bar of 10% and 69% for predicting no change", "least_change_taken_as_resolved": "17%"}}}, "atoms_in_the_cell": {"In": 16, "O": 66, "Sn": 14, "Zr": 7}, "density_g_per_cm3": 6.556, "youngs_modulus_gpa": 121.925, "mean_coordination": 5.946, "mean_bond_length_angstrom": 2.123, "formation_energy_ev_per_atom": -2.155, "static_dielectric_constant": 17.274, "refractive_index": 2.142, "bulk_modulus_gpa": 129.601, "shear_modulus_gpa": 45.386, "electronic_dielectric_constant": 4.401, "hse06_gap_between_levels_at_gamma_ev": 2.835, "failures": [], "structure_from_the_learned_potential": {"cubic_cell_side_angstrom": 10.968, "positions_angstrom": {"In": [[6.986, 6.664, 6.115], [8.796, 2.705, 9.48], [1.61, 4.323, 3.114], [4.95, 8.469, 4.08], [1.73, 8.232, 4.037], [7.568, 1.443, 4.014], [6.232, 9.935, 1.156], [3.533, 9.967, 9.933], [8.813, 0.43, 6.887], [5.538, 6.9, 9.869], [8.521, 5.872, 9.199], [0.394, 5.272, 7.686], [4.227, 5.217, 4.703], [4.122, 1.587, 4.232], [4.062, 4.414, 0.737], [9.675, 10.18, 1.422]], "O": [[10.813, 0.939, 1.795], [6.054, 4.348, 1.501], [0.637, 1.371, 5.639], [1.219, 7.124, 2.41], [2.429, 8.432, 10.797], [3.989, 6.954, 8.379], [4.528, 2.411, 10.739], [2.421, 5.678, 0.05], [7.455, 10.692, 5.288], [3.207, 9.421, 6.653], [7.685, 4.002, 8.297], [5.969, 2.668, 4.731], [8.646, 3.072, 3.207], [9.547, 6.229, 7.298], [10.83, 5.428, 3.904], [0.212, 3.84, 6.243], [4.904, 6.913, 0.949], [5.865, 6.404, 3.952], [5.482, 5.04, 6.559], [10.425, 10.049, 6.603], [3.357, 5.399, 2.639], [1.28, 10.098, 4.601], [3.402, 8.624, 2.707], [7.305, 10.155, 7.774], [2.962, 3.489, 4.647], [2.247, 3.235, 1.108], [8.354, 3.1, 0.528], [9.749, 8.512, 2.738], [0.165, 2.844, 3.532], [10.891, 2.429, 10.587], [0.833, 7.624, 5.853], [10.949, 4.613, 1.388], [6.365, 1.59, 7.215], [7.085, 7.201, 8.299], [10.251, 4.696, 9.489], [9.55, 8.441, 8.852], [9.63, 0.996, 8.716], [8.067, 9.766, 0.178], [1.411, 9.93, 8.605], [3.383, 7.185, 5.023], [2.418, 1.001, 2.974], [1.903, 4.142, 8.803], [8.001, 4.853, 5.482], [5.736, 8.991, 10.114], [4.716, 2.186, 2.267], [8.482, 5.933, 2.518], [6.787, 8.751, 2.846], [4.421, 10.727, 0.764], [3.169, 1.117, 6.064], [5.785, 8.443, 6.038], [4.027, 2.969, 7.73], [8.65, 2.299, 5.815], [2.282, 0.644, 10.559], [4.965, 10.611, 4.584], [9.403, 10.967, 3.605], [1.431, 1.469, 7.979], [7.43, 6.579, 10.895], [1.048, 7.193, 8.32], [5.024, 4.854, 9.803], [4.549, 10.955, 8.429], [6.852, 1.654, 10.029], [7.15, 0.78, 2.022], [8.618, 7.942, 5.485], [10.523, 7.199, 0.268], [2.621, 5.241, 6.652], [10.854, 10.115, 10.721]], "Sn": [[9.716, 3.94, 4.813], [6.89, 3.414, 6.43], [3.209, 1.37, 1.172], [0.545, 0.79, 3.734], [0.526, 0.698, 9.583], [10.284, 6.543, 2.161], [2.953, 7.192, 1.36], [7.653, 9.016, 9.315], [10.128, 8.09, 6.874], [8.373, 9.283, 4.074], [5.215, 1.805, 8.884], [3.887, 4.9, 8.189], [1.59, 10.753, 6.616], [1.009, 4.224, 10.614]], "Zr": [[2.67, 7.527, 6.941], [6.421, 2.366, 0.962], [9.974, 2.806, 1.672], [2.057, 2.815, 6.599], [5.476, 10.382, 6.541], [6.683, 6.174, 1.954], [0.5, 8.325, 9.962]]}}, "structure_relaxed_by_dft": {"cubic_cell_side_angstrom": 10.957, "positions_angstrom": {"In": [[6.974, 6.664, 6.122], [8.789, 2.7, 9.462], [1.607, 4.299, 3.118], [4.941, 8.461, 4.071], [1.728, 8.206, 4.032], [7.546, 1.459, 4.01], [6.228, 9.909, 1.168], [3.564, 9.939, 9.938], [8.784, 0.441, 6.878], [5.544, 6.883, 9.871], [8.527, 5.872, 9.207], [0.391, 5.267, 7.671], [4.222, 5.206, 4.708], [4.115, 1.595, 4.226], [4.058, 4.39, 0.755], [9.667, 10.168, 1.415]], "O": [[10.817, 0.926, 1.779], [6.057, 4.341, 1.498], [0.666, 1.38, 5.629], [1.205, 7.146, 2.375], [2.432, 8.413, 10.775], [3.996, 6.953, 8.383], [4.52, 2.39, 10.723], [2.423, 5.666, 0.042], [7.432, 10.687, 5.276], [3.243, 9.417, 6.657], [7.684, 4.017, 8.288], [5.952, 2.709, 4.721], [8.626, 3.08, 3.189], [9.54, 6.24, 7.306], [10.83, 5.438, 3.9], [0.211, 3.842, 6.226], [4.909, 6.912, 0.96], [5.852, 6.394, 3.956], [5.474, 5.044, 6.574], [10.38, 10.053, 6.549], [3.343, 5.392, 2.638], [1.289, 10.079, 4.593], [3.396, 8.614, 2.697], [7.274, 10.159, 7.768], [2.953, 3.479, 4.647], [2.229, 3.219, 1.105], [8.346, 3.086, 0.525], [9.741, 8.505, 2.74], [0.146, 2.836, 3.525], [10.889, 2.415, 10.571], [0.833, 7.63, 5.863], [10.93, 4.611, 1.379], [6.368, 1.604, 7.203], [7.084, 7.205, 8.304], [10.251, 4.68, 9.473], [9.547, 8.467, 8.834], [9.616, 0.981, 8.708], [8.059, 9.761, 0.173], [1.371, 9.897, 8.554], [3.374, 7.177, 5.024], [2.407, 1.004, 2.973], [1.916, 4.132, 8.795], [7.994, 4.871, 5.477], [5.725, 8.981, 10.115], [4.697, 2.205, 2.258], [8.48, 5.924, 2.543], [6.794, 8.725, 2.849], [4.421, 10.714, 0.785], [3.196, 1.109, 6.072], [5.782, 8.435, 6.031], [4.03, 2.974, 7.717], [8.64, 2.312, 5.807], [2.282, 0.608, 10.544], [4.951, 10.608, 4.556], [9.41, 0.015, 3.624], [1.44, 1.473, 7.982], [7.432, 6.567, 10.903], [1.074, 7.16, 8.332], [5.017, 4.839, 9.809], [4.54, 10.948, 8.429], [6.852, 1.654, 10.01], [7.138, 0.77, 2.02], [8.604, 7.936, 5.479], [10.474, 7.157, 0.239], [2.623, 5.237, 6.644], [10.857, 10.092, 10.713]], "Sn": [[9.698, 3.949, 4.799], [6.881, 3.431, 6.425], [3.193, 1.355, 1.169], [0.536, 0.78, 3.733], [0.528, 0.684, 9.566], [10.271, 6.535, 2.148], [2.955, 7.179, 1.353], [7.641, 9.02, 9.298], [10.107, 8.102, 6.86], [8.37, 9.286, 4.079], [5.209, 1.806, 8.866], [3.877, 4.9, 8.197], [1.602, 10.744, 6.603], [1.011, 4.213, 10.599]], "Zr": [[2.672, 7.528, 6.948], [6.413, 2.358, 0.956], [9.969, 2.792, 1.659], [2.062, 2.82, 6.601], [5.44, 10.368, 6.526], [6.679, 6.167, 1.977], [0.497, 8.3, 9.948]]}}, "run_times": ["r²SCAN response to a field in our DFT code, 4 runs (98 to 103 atoms): 27 to 34 s each on one H100."]}